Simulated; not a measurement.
{"formula": "GeSi2Se6", "space_group": "C2/c", "property": "refractive index and optical absorption", "method": {"name": "r²SCAN+rVV10 by independent particles, moved to HSE06's gap, without excitons, local fields, phonons or spin–orbit coupling", "program": "dft", "known_error": "In our tests on 54 crystals with direct gaps over 1.2 eV, it missed the refractive index measured below the gap by 3% on average, while Abbe numbers were about a quarter too high, and absorption near the edge was often only half the measured."}, "notes": ["The onsets share the error of HSE06's gap. In our tests on 150 semiconductors to which it gave 1 to 4 eV, HSE06 missed the measured gap by 0.3 eV on average, and was up to about 1 eV too narrow in ionic ones.", "Coordinates of k are in the reciprocal axes of the conventional cell.", "The remaining notes are on the crystal's structure and ground state.", "The gap in r²SCAN+rVV10 is typically 20 to 30% too narrow, by our tests."], "caution": "Some of these results are doubtful; see the notes after them.", "structure": {"cell": {"a": 13.067, "b": 13.271, "c": 6.034, "beta": 116.63}, "sites": [["Ge", "4e", 0, 0.2022, 0.25], ["Si", "8f", 0.2113, 0.4179, 0.3449], ["Se", "8f", 0.1038, 0.0911, 0.5918], ["Se", "8f", 0.1214, 0.2808, 0.1062], ["Se", "8f", 0.1524, 0.4294, 0.646]], "relaxed_in": "r²SCAN+rVV10", "starting_structure": "a calculated one from the Alexandria database"}, "values": {"refractive_index_at_long_wavelengths": 2.62, "electronic_permittivity": 6.84, "refractive_index_at_589_nm": 2.88, "refractive_index_at_589_nm_by_polarisation": {"at 15° from c": 2.76, "along b": 2.88, "at 12° from a": 3.0}, "birefringence_at_long_wavelengths": 0.153, "birefringence_at_589_nm": 0.235, "abbe_number": null, "onset_of_direct_absorption_at_1_per_μm_eV": 2.45, "onset_above_band_gap_eV": 0.37, "onset_of_direct_absorption_at_10_per_μm_eV": 2.72, "direct_absorption_at_589_nm_per_μm": 0.0064, "efficiency_of_an_ideal_solar_cell_0.5_μm_thick_by_direct_absorption_percent": 11.8}, "ground_state": {"method": "r²SCAN+rVV10", "program": "dft", "energy_above_hull_meV_per_atom": 54, "magnetic_order": "none"}, "notes_on_the_results": {"notes": ["Every transition is moved up by 0.58 eV, which makes the least direct gap 2.08 eV, as in HSE06. That is also its band gap.", "The transition across r²SCAN+rVV10's least direct gap, at the zone-boundary point k = (0, 1, 0), is forbidden or nearly so: its Kane energy 2|p|²/m is under 0.01 eV. The first transition at that point whose mean Kane energy is 1 eV or more lies 0.87 eV higher.", "Direct absorption that is under 1 per μm, but can still matter in a thick piece, begins at the least direct gap of 2.08 eV.", "Some polarisation reaches 1 per μm at 2.41 eV, and at 2.60 eV all of them do, a spread of 0.19 eV. The first polarisation lies at 37° from a and the last at 18° from c, 83° apart.", "Up to 9 eV, the mean ε₂, smoothed, has peaks of 3.5 at 2.9 eV and 9.5 at 5.8 eV.", "Light of 589 nm lies above the direct gap, so the index there is the real part of a complex one, which we haven't tested and which can change fast with the wavelength. The mean index rises by 0.4038 from 656 to 486 nm, for an Abbe number of 4.7, which doesn't count, since the crystal absorbs at or near those wavelengths.", "Sunlight (AM1.5G) offers 12.9 mA/cm² above the band gap of 2.08 eV, of which a film 500 nm thick on a mirror, with no reflection at its front, absorbs 7.3. With only the radiative loss of a perfect absorber with that gap, a film's efficiency would be 11.8%."]}, "run_times": {"this_property": ["HSE06 single point with band energies (18 atoms, 36 k-points, bands at 7 k-points): 41 s on 32 vCPUs (AMD EPYC).", "r²SCAN+rVV10 single point with independent-particle optics, 2 runs (18 atoms, 45 k-points): 22 s (1 k-point for the optics, 28 empty bands) and 4.2 min (85 empty bands) on 16 vCPUs (AMD EPYC).", "Together these used 94 vCPU-minutes."]}}